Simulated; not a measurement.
{"material": "amorphous In₅₁Zn₃₇Ga₁₂ oxide", "family": "amorphous oxide semiconductors", "design": {"base": "In", "second": "Ga", "second_percent": 12, "third": "Zn", "third_percent": 37, "fourth": null, "fourth_percent": 0}, "nominal_atomic_percent": {"Ga": 5.18, "In": 22.03, "O": 56.8, "Zn": 15.98}, "method": "One cell of this glass, which learned potentials quenched from the melt and DFT then relaxed. One cell's values scatter about the glass's. Springs kept the hot anions from pairing. So fast a quench leaves more disorder than a real glass has, and the composition may really crystallise or unmix. VASP then calculated the cells in r²SCAN+rVV10 at one k-point, without spin. A cell counts as relaxed if no force is over 0.15 eV/Å. A learned potential proposes how the ions follow a strain or a field, and directions in which it slides are pinned. That can leave one cell's modulus a fifth too high. The moduli are Voigt's averages, an upper bound. Neighbours are counted within 1.32 times the cation's usual distance to its three nearest anions, and their means are over the cations. The mean bond length averages each kind of bond's median. The formation energy is from the elements' crystals and molecules, whose runs had their own cutoff and k-meshes, with no correction. The electrons' responses are plain r²SCAN's. ε∞ is from our DFT code, by perturbation theory on a 3×3×3 mesh, with the cells as VASP had relaxed them. The ions' part of κ is VASP's, with Born charges from a finite field at one k-point. The spectrum is VASP's, of independent electrons on a 3×3×3 mesh, with the empty bands raised by HSE06's shift. Tauc's line is fitted where α is 30,000 to 200,000 per cm, and no gap is given where it ends well below the cells' lowest transitions. The index is at 633 nm, from our DFT code's ε∞, with that spectrum's dispersion.", "check_against_measurements": {"summary": "Against measurements on dense films and bulk glasses of oxides and oxynitrides, this method's mean error, and its root-mean-square error in a change, were: density 1% low and 5% (45 cases); Young's modulus 18% low and 21% (29 cases); index 1% high and 3% (34 cases); dielectric constant κ 3% low and 37% (76 cases); Tauc gap 13% low and 23% (31 cases, and 1 with no value). Over amorphous materials of all sorts, they were 1% high and 2% for 50 bond lengths, and 1% high and 13% for 53 coordination numbers. No formation energy or thermal conductivity was compared. Those cases had ε∞ from VASP's finite field at one k-point, so the index and κ with our DFT code's ε∞ haven't been compared with measurements.", "properties": {"density": {"bar": "met", "least_change_taken_as_resolved": "12%"}, "Young's modulus": {"bar": "missed, with an error in a change of 21% (23% among films), against a bar of 11% and 64% for predicting no change", "least_change_taken_as_resolved": "26%"}, "refractive index": {"bar": "missed, with an error in a change of 4.1% among films, against a bar of 3.5% and 19% for predicting no change", "least_change_taken_as_resolved": "7%"}, "dielectric constant κ": {"bar": "missed, with an error in a change of 37% (45% among films), against a bar of 15% and 90% for predicting no change", "least_change_taken_as_resolved": "57%"}, "mean bond length": {"bar": "missed, with an error in a change of 2.7% among films, against a bar of 2% and 22% for predicting no change", "least_change_taken_as_resolved": "4%"}, "mean coordination number": {"bar": "missed, with an error in a change of 13% (15% among films), against a bar of 10% and 69% for predicting no change", "least_change_taken_as_resolved": "17%"}}}, "atoms_in_the_cell": {"Ga": 5, "In": 23, "O": 58, "Zn": 16}, "density_g_per_cm3": 6.55, "youngs_modulus_gpa": 105.574, "mean_coordination": 5.114, "mean_bond_length_angstrom": 2.087, "formation_energy_ev_per_atom": -1.742, "static_dielectric_constant": 17.942, "refractive_index": 2.196, "bulk_modulus_gpa": 112.277, "shear_modulus_gpa": 39.297, "electronic_dielectric_constant": 4.518, "hse06_gap_between_levels_at_gamma_ev": 2.231, "failures": [], "structure_from_the_learned_potential": {"cubic_cell_side_angstrom": 10.845, "positions_angstrom": {"Ga": [[4.278, 10.715, 1.265], [4.351, 8.495, 9.243], [5.774, 4.105, 6.912], [10.284, 6.266, 6.256], [1.148, 8.495, 5.122]], "In": [[7.954, 4.452, 4.698], [1.131, 1.322, 1.298], [9.867, 4.061, 1.156], [6.81, 9.86, 9.796], [2.778, 3.076, 7.412], [7.111, 9.243, 2.603], [9.938, 0.273, 3.856], [9.741, 9.491, 7.64], [2.149, 5.998, 2.754], [6.74, 5.214, 1.639], [7.161, 1.417, 1.361], [4.485, 7.54, 1.593], [4.399, 5.121, 9.595], [1.653, 9.133, 2.162], [9.777, 6.763, 2.929], [2.722, 0.962, 4.195], [9.408, 6.729, 9.99], [7.023, 6.713, 7.987], [8.039, 1.49, 6.823], [0.664, 3.687, 4.431], [9.814, 9.605, 0.353], [3.995, 3.33, 1.464], [1.679, 10.603, 9.408]], "O": [[6.293, 4.628, 8.708], [6.076, 8.461, 4.76], [4.703, 5.55, 0.8], [3.238, 1.404, 2.083], [0.283, 5.034, 2.749], [2.918, 4.088, 3.114], [1.034, 5.461, 5.736], [1.243, 10.17, 4.326], [0.689, 2.897, 8.114], [1.844, 2.285, 5.659], [9.73, 3.653, 5.573], [0.879, 7.611, 3.496], [5.838, 0.049, 2.484], [10.832, 0.505, 10.359], [6.528, 7.315, 2.184], [7.882, 10.209, 0.763], [10.614, 8.102, 6.249], [5.35, 9.7, 8.244], [4.029, 4.554, 6.161], [9.349, 5.829, 7.815], [8.614, 2.451, 0.258], [8.129, 1.312, 3.3], [6.577, 0.336, 5.943], [4.93, 8.974, 0.111], [2.545, 8.632, 8.962], [8.387, 0.021, 8.639], [2.321, 7.372, 1.06], [2.625, 5.03, 8.411], [6.564, 5.748, 6.194], [0.545, 1.856, 3.314], [9.758, 7.64, 1.103], [2.423, 10.465, 0.51], [2.982, 0.992, 8.367], [6.044, 4.813, 3.687], [7.629, 7.839, 9.638], [8.57, 4.854, 2.659], [8.902, 9.097, 3.654], [0.744, 3.161, 0.48], [5.483, 0.705, 10.734], [4.601, 1.965, 4.562], [3.889, 6.903, 3.587], [2.72, 7.943, 5.974], [10.555, 8.584, 9.481], [3.674, 9.435, 2.645], [0.864, 10.383, 7.471], [0.001, 10.406, 1.982], [7.916, 8.483, 6.99], [9.702, 0.503, 6.007], [6.059, 3.207, 1.281], [8.314, 5.141, 0.028], [4.902, 2.539, 7.686], [8.645, 2.782, 8.353], [6.942, 3.052, 5.884], [3.523, 3.275, 10.28], [3.737, 10.455, 5.649], [9.013, 6.388, 4.854], [0.405, 5.744, 10.217], [4.901, 6.901, 8.589]], "Zn": [[1.44, 7.349, 10.048], [7.615, 3.685, 9.778], [6.191, 9.398, 6.525], [8.2, 8.169, 5.164], [1.333, 4.085, 9.72], [4.795, 1.072, 6.427], [4.066, 8.783, 4.518], [9.986, 3.942, 7.535], [9.462, 1.52, 9.577], [6.365, 1.203, 4.159], [0.501, 1.326, 6.769], [2.746, 6.047, 6.63], [4.435, 3.888, 4.359], [4.454, 1.671, 9.457], [5.664, 6.53, 4.509], [2.685, 9.654, 7.054]]}}, "structure_relaxed_by_dft": {"cubic_cell_side_angstrom": 10.796, "positions_angstrom": {"Ga": [[4.266, 10.678, 1.258], [4.319, 8.434, 9.189], [5.762, 4.069, 6.872], [10.252, 6.203, 6.211], [1.138, 8.507, 5.147]], "In": [[7.929, 4.404, 4.649], [1.129, 1.305, 1.287], [9.867, 4.098, 1.114], [6.757, 9.812, 9.765], [2.75, 3.104, 7.36], [7.05, 9.208, 2.648], [9.901, 0.281, 3.842], [9.683, 9.44, 7.612], [2.133, 5.982, 2.807], [6.723, 5.2, 1.607], [7.151, 1.419, 1.368], [4.457, 7.496, 1.584], [4.382, 5.094, 9.521], [1.631, 9.084, 2.154], [9.727, 6.76, 2.921], [2.714, 0.988, 4.154], [9.358, 6.707, 9.938], [7.02, 6.655, 7.942], [7.992, 1.466, 6.816], [0.661, 3.671, 4.405], [9.743, 9.572, 0.341], [3.975, 3.337, 1.427], [1.641, 10.467, 9.364]], "O": [[6.276, 4.6, 8.663], [6.071, 8.425, 4.715], [4.661, 5.519, 0.774], [3.241, 1.416, 2.057], [0.278, 5.024, 2.75], [2.891, 4.06, 3.092], [1.074, 5.437, 5.692], [1.222, 10.165, 4.311], [0.692, 2.87, 8.088], [1.83, 2.284, 5.636], [9.7, 3.671, 5.575], [0.876, 7.598, 3.52], [5.809, 0.084, 2.496], [10.79, 0.496, 10.296], [6.502, 7.278, 2.163], [7.826, 10.164, 0.787], [10.527, 8.055, 6.22], [5.289, 9.674, 8.192], [4.009, 4.56, 6.158], [9.309, 5.811, 7.792], [8.626, 2.437, 0.287], [8.109, 1.356, 3.305], [6.545, 0.323, 5.918], [4.92, 8.924, 0.103], [2.509, 8.522, 8.948], [8.334, 0.017, 8.619], [2.302, 7.31, 1.075], [2.582, 5.064, 8.384], [6.564, 5.698, 6.139], [0.545, 1.858, 3.296], [9.738, 7.613, 1.092], [2.415, 10.41, 0.505], [2.978, 0.873, 8.277], [6.017, 4.758, 3.629], [7.573, 7.801, 9.609], [8.542, 4.826, 2.635], [8.873, 9.064, 3.641], [0.779, 3.141, 0.503], [5.469, 0.703, 10.679], [4.567, 1.995, 4.545], [3.89, 6.861, 3.595], [2.721, 7.963, 5.988], [10.508, 8.537, 9.431], [3.658, 9.384, 2.626], [0.847, 10.306, 7.412], [10.78, 10.36, 1.969], [7.86, 8.441, 6.986], [9.64, 0.493, 5.981], [6.048, 3.207, 1.141], [8.263, 5.127, 0.011], [4.855, 2.527, 7.658], [8.572, 2.771, 8.33], [6.915, 3.005, 5.831], [3.482, 3.247, 10.191], [3.742, 10.43, 5.555], [8.966, 6.345, 4.826], [0.356, 5.65, 10.229], [4.895, 6.862, 8.491]], "Zn": [[1.442, 7.23, 10.015], [7.52, 3.615, 9.802], [6.143, 9.339, 6.488], [8.208, 8.137, 5.17], [1.36, 4.037, 9.692], [4.772, 1.068, 6.394], [4.057, 8.747, 4.498], [9.926, 3.919, 7.546], [9.436, 1.527, 9.532], [6.337, 1.251, 4.163], [0.489, 1.31, 6.734], [2.758, 6.09, 6.626], [4.397, 3.908, 4.341], [4.41, 1.618, 9.393], [5.664, 6.484, 4.485], [2.746, 9.729, 7.036]]}}, "run_times": ["r²SCAN response to a field in our DFT code, 4 runs (97 to 102 atoms): 26 to 30 s each on one H100."]}